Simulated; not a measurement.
{"formula": "Sr3W2O9", "space_group": "C2/c", "property": "core-level shift in X-ray photoemission", "of": {"line": "O 1s", "reference": "IrO₂, in space group 136"}, "method": {"name": "r²SCAN without spin–orbit coupling, with a core electron taken out of one atom in a supercell of 84 atoms, and the valence electrons relaxed (ΔSCF). Our own script subtracts the reference crystal's result", "program": "VASP 6.6.1, with our DFT code and pydefect 0.10.1 for a charged supercell's images", "known_error": "In our tests on 16 lines of oxides with a gap, 11 shifts were 0.4 to 1.5 eV above the measured ones, by 1.1 on average, and the others, which were Ti's and those of the narrow-gap Bi₂O₂Se, were up to 0.8 below them."}, "notes": ["The hole leaves the supercell charged. The screening part includes a correction of +0.43 eV for its periodic images, with the electrons' permittivity of 4.0 to 4.5 that our DFT code gives in r²SCAN.", "Counted from the valence band's top, as the known error's measurements of such crystals are too, a shift tells as much of that top as of the atom's charge. Counted from the Fermi level, as most spectra are, the line would lie higher by up to that top's real distance from the conduction band. The top is r²SCAN's, whose error differs between kinds of state, so a small shift between two crystals with unlike tops may be the functional's.", "The sites of O are numbered as the structure lists them, and a value without a site is the mean over its atoms.", "A positive shift is a higher binding energy than the reference's. The initial-state part is from the level's depth in the ground state, and the screening part is positive where the hole is screened less well than in the reference. Satellites, vibrations and surfaces are left out.", "The level's depth is from the crystal's own cell, and the screening part from two runs of the supercell with the same settings, with the hole and without. There the hole's atom is a species of its own, and the others may have softer PAW files.", "The reference was calculated at its measured structure.", "The remaining notes are on the crystal's structure and ground state.", "The measured crystal that matches it was made under high pressure, and may be only metastable at normal pressure.", "In a wide-gap oxide of Ti, V, Nb, Ta, Mo or W, the gap in r²SCAN is typically 0 to 15% below the measured edge of absorption, by our tests."], "structure": {"cell": {"a": 9.666, "b": 5.585, "c": 13.778, "beta": 103.15}, "sites": [["Sr", "4e", 0, 0.2405, 0.25], ["Sr", "8f", 0.1036, 0.2517, 0.5629], ["W", "8f", 0.1988, 0.259, 0.844], ["O", "4e", 0, 0.7472, 0.25], ["O", "8f", 0.1163, 0.2061, 0.0906], ["O", "8f", 0.1202, 0.4829, 0.9124], ["O", "8f", 0.158, 0.0075, 0.4061], ["O", "8f", 0.2441, 0.4295, 0.2614]], "relaxed_in": "r²SCAN", "starting_structure": "a measured one from the Crystallography Open Database"}, "values": {"binding_energy_from_the_valence_band_top_eV": 527.99, "binding_energy_shift_eV": -2.01, "initial_state_part_eV": -3.37, "screening_part_eV": 1.37, "binding_energy_from_the_valence_band_top_by_site_eV": {"O1": 527.83, "O2": 528.07, "O3": 527.84, "O4": 528.29, "O5": 527.86}, "binding_energy_shift_by_site_eV": {"O1": -2.17, "O2": -1.93, "O3": -2.16, "O4": -1.71, "O5": -2.14}, "initial_state_part_by_site_eV": {"O1": -3.56, "O2": -3.28, "O3": -3.49, "O4": -3.06, "O5": -3.56}, "screening_part_by_site_eV": {"O1": 1.39, "O2": 1.34, "O3": 1.34, "O4": 1.34, "O5": 1.42}, "counted_from": "the valence band's top", "reference_counted_from": "the Fermi level"}, "ground_state": {"method": "r²SCAN", "program": "our DFT code", "energy_above_hull_meV_per_atom": 17, "magnetic_order": "none"}, "run_times": {"this_property": ["Our DFT code, r²SCAN DFPT permittivity and Born charges with their ground state (28 atoms, 30 k-points, 30-point k-mesh for the density and further k-points of its own for the field's response): 34 s on 16 vCPUs (AMD EPYC).", "pydefect, image-charge correction: 1 s on 4 vCPUs (AMD EPYC).", "Its runs, timed or not, include those on its reference."]}}